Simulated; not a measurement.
{"formula": "NiMn2N2", "space_group": "I4/mmm", "property": "Bader charges", "method": {"name": "r²SCAN, with Bader's analysis of the density", "program": "our DFT code", "known_error": "In our tests on over 100 crystals, our DFT code's and VASP's mean charges of an element differed by 0.01 e in the median, and by about 0.3 e at most, in perchlorates, where our DFT code's match a calculation with all the electrons."}, "notes": ["A Bader charge is not an oxidation state: in a salt it's usually smaller, and in an alloy it also counts how the atoms share the space.", "Our own script averages the atoms' charges, and gives any maximum of the density on a bond between two like atoms of a non-metal or metalloid to those atoms.", "Electrons between the atoms, as in an electride, count as an atom's unless the density has a maximum there.", "The remaining notes are on the crystal's structure and ground state.", "r²SCAN can give a metal moments that are too large, or that the real one lacks, and can choose the wrong order.", "r²SCAN's large moments on Mn made several metals' volumes over 5% too large in our tests."], "caution": "The crystal's structure or ground state is in some doubt; see the notes after the results.", "structure": {"cell": {"a": 2.874, "c": 11.785}, "sites": [["Ni", "2a", 0, 0, 0], ["Mn", "4e", 0, 0, 0.3475], ["N", "4e", 0, 0, 0.1587]], "relaxed_in": "r²SCAN", "starting_structure": "a calculated one from the Materials Project"}, "values": {"mean_charges_e": {"Ni": 0.16, "Mn": 1.41, "N": -1.49}, "mean_basin_volumes_Å3": {"Ni": 12.1, "Mn": 8.4, "N": 9.8}}, "ground_state": {"method": "r²SCAN", "program": "our DFT code", "energy_above_hull_meV_per_atom": 0, "magnetic_order": "ferrimagnetic"}, "notes_on_the_results": {"notes": ["The remaining notes are on the crystal's structure and ground state.", "The crystal's relaxation began in space group Pmmn with 10 atoms in the primitive cell, and ended within 0.03 Å of the higher symmetry of space group I4/mmm.", "In its magnetic order, a distortion strains the crystal by up to 0.4%, which is averaged out in the structure that is given."]}, "run_times": {"this_property": ["Our DFT code, r²SCAN single point with Bader charges (20 atoms, 432 k-points, spin-polarised): 66 s on 16 vCPUs (AMD EPYC)."]}}